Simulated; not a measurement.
{"formula": "InP", "space_group": "Fm-3m", "property": "plasma frequency and Fermi velocity", "method": {"name": "r²SCAN", "program": "The DFT code and BoltzTraP2 26.3.1", "known_error": "In our tests on 28 metals, its plasma frequencies missed the measured ones by 13% in the median and were mostly too high, most of all in the magnets Fe and FeSn, at 1.7 and 2.6 times the measured."}, "notes": ["BoltzTraP2 interpolated the bands from 165 irreducible k-points. The sums over the Fermi surface are at 300 K, without spin–orbit coupling. The plasma frequency is Drude's, unscreened. All electrons are taken to have one mean free path λ, which isn't calculated. Correlations that make electrons heavier are left out.", "The remaining notes are on the crystal's structure and ground state.", "A real form can lie above another if it is made at high pressure or temperature. DFT can also misrank two forms, as r²SCAN puts rutile above anatase, and hcp Co above bcc."], "values": {"plasma_frequency_eV": 6.28, "rms_fermi_velocity_1e5_m_per_s": 7.47, "resistivity_times_mean_free_path_1e-16_ohm_m2": 10.4}, "structure": {"cell": {"a": 5.495}, "sites": [["In", "4a", 0, 0, 0], ["P", "4b", 0.5, 0.5, 0.5]], "relaxed_in": "r²SCAN", "starting_structure": "a calculated one from the Materials Project"}, "ground_state": {"method": "r²SCAN", "program": "dft", "energy_above_hull_meV_per_atom": 277, "magnetic_order": "none"}, "notes_on_the_results": {"notes": ["On their own k-mesh, these sums have 0.56 states per eV and atom at the Fermi level.", "The remaining notes are on the crystal's structure and ground state.", "The crystal lies 277 meV per atom above another structure of this formula, a measured one (COD 9008852) in space group F-43m."]}, "run_times": {"this_property": ["r²SCAN single point with band energies, 3 runs (2 atoms, 1,024 k-points): from 5 s (bands at 72 k-points) to 7 s (bands at 320 k-points) on 4 vCPUs (AMD EPYC), summing to 17 s.", "BoltzTraP2, band interpolation and Boltzmann transport, 2 runs (2 atoms, 4 bands): 8 s (165 irreducible k-points) and 9 s (72 irreducible k-points) on 4 vCPUs (Intel Xeon).", "Together these used 2.3 vCPU-minutes."]}}